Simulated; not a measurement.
{"formula": "Sc2IrPt3Ge4", "space_group": "P-4m2", "property": "electric field gradients and quadrupole couplings", "method": {"name": "r²SCAN", "program": "dft", "known_error": "These runs use's own PAW data, which differ from the ground state's."}, "notes": ["The gradients are for atoms at rest. Vzz is the tensor's principal value of largest size. A coupling is the size of eQVzz/h, for the isotope's tabulated quadrupole moment Q (Stone, IAEA, INDC(NDS)-0833, 2021). A site's number counts its element's sites in the structure's order.", "Spin–orbit coupling is left out, which can move the gradients at and beside Pt and Ir. In our tests it moved some heavy elements' by next to nothing, and Bi's in Bi₂Se₃ by over half."], "values": {"sites": {"Sc": {"Vzz_1e21_V_per_m2": 1.31, "asymmetry": 0.2, "isotope": "45Sc", "quadrupole_coupling_size_MHz": 6.98, "highest_NQR_line_MHz": 1.49}, "Pt1": {"Vzz_1e21_V_per_m2": 4.45, "asymmetry": 0.0}, "Pt2": {"Vzz_1e21_V_per_m2": -15.5, "asymmetry": 0.01}, "Ir": {"Vzz_1e21_V_per_m2": -4.54, "asymmetry": 0.0, "Vzz_axis": "along c", "isotope": "191Ir", "quadrupole_coupling_size_MHz": 89.6, "highest_NQR_line_MHz": 44.8}, "Ge1": {"Vzz_1e21_V_per_m2": -5.73, "asymmetry": 0.0, "isotope": "73Ge", "quadrupole_coupling_size_MHz": 27.2, "highest_NQR_line_MHz": 4.53}, "Ge2": {"Vzz_1e21_V_per_m2": -5.59, "asymmetry": 0.0, "isotope": "73Ge", "quadrupole_coupling_size_MHz": 26.5, "highest_NQR_line_MHz": 4.42}, "Ge3": {"Vzz_1e21_V_per_m2": -5.68, "asymmetry": 0.72, "isotope": "73Ge", "quadrupole_coupling_size_MHz": 26.9, "highest_NQR_line_MHz": 4.29}}}, "structure": {"cell": {"a": 3.977, "c": 10.92}, "sites": [["Sc", "2g", 0, 0.5, 0.2279], ["Pt", "1a", 0, 0, 0], ["Pt", "2g", 0, 0.5, 0.6446], ["Ir", "1b", 0.5, 0.5, 0], ["Ge", "1c", 0.5, 0.5, 0.5], ["Ge", "1d", 0, 0, 0.5], ["Ge", "2g", 0, 0.5, 0.8625]], "relaxed_in": "r²SCAN", "starting_structure": "a guess, made by putting other elements into a known structure and scaling its cell"}, "ground_state": {"method": "r²SCAN", "program": "dft", "energy_above_hull_meV_per_atom": 109, "magnetic_order": "none"}, "notes_on_the_results": {"notes": ["By Löwdin's projections in the DFT code, Ir's d orbitals hold 8.11 electrons, and dxy + dx²−y² − (dxz + dyz)/2 − dz² is −0.09, with z along the axis of Vzz. These counts move charge from anions to cations, so they compare only between sites with like neighbours, and to about 0.03 electron. A positive imbalance makes Vzz more positive, but uneven p orbitals, which aren't counted, often outweigh it.", "The gradient at Pt1 and Pt2 is what is left of large parts that cancel.", "The gradient at Ir is less sure than the known error says.", "At Sc, Pt1, Pt2, Ge1, Ge2 and Ge3, a coarser mesh of k-points may change the gradient by up to a quarter, or by 0.04 × 10²¹ V/m² where it is small.", "We haven't compared a gradient at Pt1 and Pt2 with measurement, so the known error doesn't cover it."]}, "run_times": {"this_property": ["r²SCAN single point with electric field gradients (10 atoms, 2,250 k-points): 2.6 min on 4 vCPUs (Intel Xeon).", "r²SCAN single point with electric field gradients on a coarser k-mesh as a check (10 atoms, 1,024 k-points): 55 s on 4 vCPUs (Intel Xeon).", "r²SCAN single point (10 atoms, 486 k-points): 47 s on 4 vCPUs (AMD EPYC).", "Together these used 17 vCPU-minutes."]}}